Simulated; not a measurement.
{"formula": "Na2Ba2UO2S4", "space_group": "P-1", "property": "doping limits", "method": {"name": "r²SCAN supercells of the charged native defects, at one k-point, corrected for their size, and set against HSE06's band edges", "program": "VASP 6.6.1, with our DFT code for the band edges and the permittivity, and pydefect 0.10.1 for the correction", "known_error": "Where two crystals' limits differed by 0.75 eV or more, the one with the lower value had reached the higher measured carrier density in 26 of 26 p-type pairs, mostly against three oxides, and 36 of 47 n-type ones, and in wide gaps the limits can be too hopeful by 0.7 eV or more."}, "notes": ["A limit is the Fermi level at which the first of these native defects costs nothing, and says nothing of whether a dopant dissolves or is shallow.", "The remaining notes are on the crystal's structure and ground state.", "The gap in r²SCAN is typically 20 to 30% too narrow, by our tests."], "caution": "Some of these results are doubtful; see the notes after them.", "values": {"host_band_gap_eV": 2.56, "p_type_limit_above_valence_band_eV": 0.38, "n_type_limit_below_conduction_band_eV": 0.37, "growth_for_these_limits": "the best for each doping", "are_only_lower_bounds": true}, "structure": {"cell": {"a": 6.394, "b": 6.744, "c": 6.793, "alpha": 81.21, "beta": 67.13, "gamma": 72.77}, "sites": [["Na", "2i", 0.1291, 0.4063, 0.2104], ["Ba", "2i", 0.4187, 0.8095, 0.3247], ["U", "1a", 0, 0, 0], ["O", "2i", 0.2353, 0.0845, 0.0445], ["S", "2i", 0.1016, 0.1988, 0.6177], ["S", "2i", 0.319, 0.6576, 0.8196]], "relaxed_in": "r²SCAN", "starting_structure": "a measured one from the Crystallography Open Database"}, "ground_state": {"method": "r²SCAN", "program": "our DFT code", "energy_above_hull_meV_per_atom": 0, "magnetic_order": "none"}, "notes_on_the_results": {"notes": ["The limits are from vacancies of Na, Ba, U, O and S; interstitial Na, Ba, U, O and S; the antisites O on Na, O on Ba, O on U, S on Na, S on Ba, S on U, Na on O, Na on S, Ba on O, Ba on S, Ba on Na, U on O, U on S, U on Na, U on Ba, Na on Ba, Na on U and Ba on U. Net charges are in brackets, with any spin. With its electrons paired, each is taken at its usual charges, or, if it has none, at growing charges of both signs, up to one that is too great for it, and beyond 4 only as far as its ions' full charges lead. Unpaired electrons are tried where one of those states has a level for them. A listed state needn't be the defect's stable one anywhere in the gap, and at a high charge may include carriers that the host traps beside it. The supercell has 55 atoms, and its images lie 10.6 Å apart. There, at one mean-value k-point, away from Γ, VASP relaxed 187 defect structures with PBEsol, and then, with r²SCAN, each defect's best at each charge that it held. A relaxation stops, often at its first step in the second functional, once it is predicted to gain under 4 meV more in the first or 8 meV in the second, and that gain is counted. One that runs out of steps may have up to 50 meV left. The size correction (after Kumagai and Oba) uses a static permittivity of 10.6 to 15.3 by axis.", "Aligned by the mean electrostatic potential, HSE06's valence-band top lies 0.34 eV below r²SCAN's, and its conduction-band bottom 0.79 eV above r²SCAN's, whose gap is 1.42 eV with the supercell's settings. These values leave out spin–orbit coupling, which narrows the ground state's gap by 0.07 eV. HSE06 can make a gap this wide too narrow, and both limits too hopeful. In our tests the limits were up to 0.7 eV too hopeful in main-group oxides and nitrides, and the gaps fell shortest in salts, while those of titanates and a tantalate were about right. The chemical potentials are bounded by the crystal's competing phases, calculated in our DFT code with r²SCAN at 0 K, and by O₂ at 1000 K and 1 bar, with free energies from CODATA and the NIST-JANAF tables. Any lower form of its own formula is ignored.", "p-type limit: 0.38 eV, counted from the valence-band top into the gap. With the Fermi level there, U on Na (4+, spin 1/2) costs nothing. This is in the growth that favours p-type doping most, with chemical potentials, counted from the elements at 0 K, of −1.83 eV for Na, −4.69 eV for Ba, −6.92 eV for U, −2.49 eV for O and −0.16 eV for S, in equilibrium with solid BaS from the Materials Project, solid Na₂S from the Materials Project, solid Na₂SO₄ from the Materials Project and solid BaS₂ from the Materials Project.", "In that growth, with the Fermi level at the valence-band top, the formation energies, in the order in which the donors would pin it, are −1.54 eV for U on Na (4+, spin 1/2), −0.30 eV for interstitial Na (+), −0.24 eV for Ba on Na (+), −0.91 eV for S on U (4+), −0.64 eV for U on Ba (3+, spin 1/2), −0.40 eV for the S vacancy (2+), −0.99 eV for U on Na (5+), −0.17 eV for interstitial Ba (2+), −0.31 eV for U on Ba (4+), −0.18 eV for S on Na (3+), 0.04 eV for S on Na (2+, spin 1/2), 0.07 eV for Na on S (3+), 0.09 eV for S on U (3+, spin 1/2), 0.33 eV for the O vacancy (2+), 0.67 eV for Na on O (3+), 0.24 eV for S on Na (+), 0.53 eV for S on U (2+), 0.75 eV for Na on S (2+, spin 1/2), 1.01 eV for S on Ba (2+), 0.52 eV for the S vacancy (+, spin 1/2), 1.09 eV for Na on O (2+, spin 1/2), 4.04 eV for U on S (6+, spin 1), 3.53 eV for U on S (5+, spin 3/2), 0.79 eV for the O vacancy (+, spin 1/2), 4.33 eV for O on U (4+), 1.28 eV for S on Ba (+, spin 1/2), 4.10 eV for O on U (3+, spin 1/2), 5.52 eV for U on S (4+), 3.47 eV for Ba on S (2+), 2.82 eV for Na on S (+), 6.13 eV for O on U (2+), 3.96 eV for O on Na (+), 4.43 eV for O on Ba (+, spin 1/2), 9.87 eV for U on S (2+) and 6.61 eV for O on U (+, spin 1/2). Where a defect costs more at a greater charge, by these energies it never takes that charge with the Fermi level in the gap. For interstitial U (6+), a lower form of O on U (2+), a lower form of O on U (4+), Ba on O (4+), Ba on S (4+), Ba on S (3+), U on O (4+), U on O (6+), U on O (8+), a lower form of U on S (6+, spin 1), U on S (8+), U on S (3+) and U on S (7+) there is only a rough estimate from PBEsol, by which each would pin the Fermi level later. U on Na (4+, spin 1/2) has 1 O at 2.10 Å and 5 S at 2.64 to 2.70 Å, where Na had 1 O at 2.39 Å and 4 S at 2.81 to 3.11 Å.", "n-type limit: 0.37 eV, counted from the conduction-band bottom into the gap. With the Fermi level there, Na on Ba (−) costs nothing. This is in the growth that favours n-type doping most, with chemical potentials, counted from the elements at 0 K, of −1.43 eV for Na, −3.90 eV for Ba, −4.77 eV for U, −3.16 eV for O and −0.96 eV for S, in equilibrium with solid BaS from the Materials Project, solid Na₂S from the Materials Project, solid NaUO₃ from the Materials Project and solid NaBa₃US₆ (structure by analogy). The limit depends on how stable solid NaBa₃US₆ really is, for which only a predicted structure was used.", "In that growth, with the Fermi level at the conduction-band bottom, the formation energies, in the order in which the acceptors would pin it, are −0.37 eV for Na on Ba (−), 0.14 eV for the Ba vacancy (2−), 0.14 eV for the Na vacancy (−), 1.10 eV for S on Ba (2−), 2.00 eV for O on Na (3−), 1.59 eV for interstitial O (2−), 4.36 eV for Na on U (5−), 3.91 eV for O on Ba (4−), 1.98 eV for O on Ba (2−), 4.13 eV for Ba on U (4−), 7.20 eV for the U vacancy (6−), 4.91 eV for Na on U (4−, spin 1/2), 1.29 eV for S on Na (−), 4.68 eV for Ba on U (3−, spin 1/2), 9.54 eV for O on U (6−), 1.86 eV for the Ba vacancy (−, spin 1/2), 9.58 eV for O on U (5−, spin 1/2), 2.33 eV for interstitial O (−, spin 1/2), 10.15 eV for O on U (4−), 2.54 eV for S on Ba (−, spin 1/2), 2.68 eV for O on Na (−), 5.76 eV for S on U (2−), 10.56 eV for O on U (3−, spin 1/2), 11.38 eV for O on U (2−, spin 1) and 6.49 eV for S on U (−, spin 1/2). Where a defect costs more at a greater charge, by these energies it never takes that charge with the Fermi level in the gap. For the U vacancy (5−) there is only a rough estimate from PBEsol, by which it would pin the Fermi level later. Na on Ba (−) has 2 O at 2.43 to 2.56 Å and 3 S at 2.96 to 3.29 Å, where Ba had 2 O at 2.79 Å and 5 S at 3.20 to 3.23 Å (of which 2 S are now 3.63 to 3.67 Å away), and lies 0.5 Å off the site.", "O on Na (3+), O on Na (2+), O on Ba (2+), S on Ba (4+) and S on Ba (3+) are left out, since each doesn't hold that charge here, and takes electrons from the valence band or from distant atoms. Interstitial Ba (+), Na on O (+), Ba on O (2+), U on O (2+), the S vacancy (2−), the S vacancy (−), interstitial S (2−), interstitial S (−), O on Na (2−), O on Na (4−), O on Ba (3−), O on U (8−), O on U (7−), S on Na (3−), S on Na (2−), S on Ba (4−), S on Ba (3−), S on U (4−), S on U (3−), Na on O (−), Na on S (−), Ba on O (2−), Ba on S (2−), Ba on S (−), U on O (2−), U on S (2−) and U on S (−) are left out, since each doesn't hold that charge here, and gives electrons to the conduction band or to distant atoms. O on U (−) is left out, since it gave no energy, so a limit may in truth lie deeper in the gap. Whether a defect holds a charge was tested only in PBEsol or r²SCAN, so a state that is left out might be held with the Fermi level between r²SCAN's band edge and HSE06's. The n-type limit lies beyond r²SCAN's own band edge, so such a state could pin the Fermi level sooner. One of the runs for each of U on S (2+), U on S (4+), U on S (8+), U on S (3+) and U on S (5+, spin 3/2) gave no usable energy, so a cheaper form may have been missed. A hole or an electron in a wide orbital that is made of a band's own states is taken to move with that band's edge from r²SCAN to HSE06. The formation energies above include that change, which is 0.69 eV for O on Na (+) and 0.34 eV for O on Ba (+, spin 1/2).", "A self-trapped electron in the perfect crystal, which isn't counted here, costs nothing with the Fermi level 0.49 eV below the conduction-band bottom, so by this method it pins the Fermi level there first."]}, "run_times": {"this_property": ["Our DFT code, r²SCAN single point (11 atoms, 36 k-points): 7 s on 4 vCPUs (AMD EPYC).", "Our DFT code, HSE06 single point with band energies (11 atoms, 75 k-points, bands at 4 k-points): 3.0 min on 32 vCPUs (AMD EPYC).", "Our DFT code, r²SCAN single point with band energies (11 atoms, 80 k-points, bands at 4 k-points): 20 s on 4 vCPUs (AMD EPYC).", "Our DFT code, r²SCAN DFPT Γ-point phonons, permittivity and Born charges with their ground state (11 atoms, 120 k-points, 288-point k-mesh for the field's response in a reduced basis, 8×8×8 k-mesh for the sum of the electric susceptibility): 7.3 min on 16 vCPUs (AMD EPYC).", "pydefect, finite-size charge corrections, 246 runs: 2 to 4 s each on 4 vCPUs, summing to 8.8 min.", "Its runs, timed or not, include those on the perfect crystal, and any on an element, but not those behind its hull of competing phases."]}}